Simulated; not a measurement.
{"formula": "RbCoMnCl6", "space_group": "P1", "property": "magnetic ground state among collinear orders", "method": {"name": "r²SCAN+U+rVV10 (U = 2.3 eV on Co and 1.7 eV on Mn)", "program": "dft", "known_error": "On oxides and halides with a U in our tests, it told rightly whether a magnet has a net moment or is an antiferromagnet in 158 of 184, missed measured ordered moments by 0.3 μB on average, and gave an order to 10 of 11 that really have none. Its competing phases and elements may have used any of our builds. Put on one zero, their energies agreed within 0.13 meV per atom in nine of ten, but about one magnetic run in fifty ended in another state."}, "notes": ["The moments are spins alone, and a site's is that within a sphere whose radius is about 0.4 of its atom's shortest bond.", "A label such as Cl5 counts that element's sites, in the structure's order.", "In our tests on five chlorides and bromides, the gap in r²SCAN with a U was up to 1.5 eV too narrow."], "caution": "Some of these results are doubtful; see the notes after them.", "structure": {"cell": {"a": 6.189, "b": 6.175, "c": 7.291, "alpha": 91.13, "beta": 88.47, "gamma": 62.84}, "sites": [["Rb", "1a", 0, 0, 0], ["Co", "1a", 0.3338, 0.3255, 0.5023], ["Mn", "1a", 0.676, 0.6736, 0.4989], ["Cl", "1a", 0.0089, 0.3805, 0.7062], ["Cl", "1a", 0.3745, 1.0098, 0.2948], ["Cl", "1a", 0.3819, 0.6457, 0.6855], ["Cl", "1a", 0.6443, 0.3811, 0.3135], ["Cl", "1a", 0.6467, 1.0044, 0.6777], ["Cl", "1a", 1.0043, 0.6396, 0.3192]], "relaxed_in": "r²SCAN+U+rVV10 (U = 2.3 eV on Co and 1.7 eV on Mn)", "starting_structure": "a calculated one from the Alexandria database"}, "values": {"magnetic_order": "antiferromagnetic", "kind_of_order_is_decided_in_this_method": true, "net_moment_μB_per_formula_unit": 0.0, "site_moments_μB": {"Co": [2.65, -2.65], "Mn": [3.8, -3.8], "Cl5": [0.07, -0.07], "Cl6": [0.07, -0.07]}, "list_of_orders": [{"order": "the ground state's order (spins opposed in all of the Co–Mn pairs at 3.60 Å, half at 3.64 Å and none of the Co–Co pairs at 7.29 Å)", "energy_meV_per_magnetic_atom": -1.7}, {"order": "spins opposed in all of the Co–Mn pairs at 3.60 Å, half at 3.64 Å and all of the Co–Co pairs at 7.29 Å", "energy_meV_per_magnetic_atom": -1.6}, {"order": "spins opposed in all of the Co–Mn pairs at 3.60 Å, none at 3.64 Å and all of the Co–Co pairs at 7.29 Å", "energy_meV_per_magnetic_atom": -1.3}, {"order": "parallel spins", "energy_meV_per_magnetic_atom": 0}, {"order": "Co opposed to Mn (spins opposed in all of the Co–Mn pairs at 3.60 Å, all at 3.64 Å and none of the Co–Co pairs at 7.29 Å)", "energy_meV_per_magnetic_atom": 1.6}]}, "ground_state": {"method": "r²SCAN+U+rVV10", "program": "dft", "energy_above_hull_meV_per_atom": 55}, "notes_on_the_results": {"notes": ["By their coarse meshes of k-points, the list's energies can be several meV off.", "The crystal's relaxation moved far from the starting structure.", "The crystal's structure is within 0.1 Å of space group C2.", "Spins are opposed in all of the Co–Mn pairs at 3.59 Å and in half at 3.64 Å. The spins form alternating (1 −1 0) layers, 3.2 Å apart.", "This is the lowest state found from 21 collinear starts. The list's distances and energies, per Co or Mn atom, are from rougher runs with fewer k-points, on the structure relaxed from parallel spins. With the two compared states relaxed and with the full k-points, this state lies 1.8 meV per Co or Mn atom below parallel spins. The list leaves out further states, from −1.3 up.", "The electrons with a U may settle in several states, and this is the lowest that a search found in this cell."]}}